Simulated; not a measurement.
{"formula": "U(BH4)4", "space_group": "Cmcm", "property": "dielectric response", "method": {"name": "r²SCAN+rVV10 finite displacements for the vibrations and the Born charges, by forces and Berry phases, and HSE06 perturbation theory for the electronic permittivity, at 0 K, in its magnetic order", "program": "dft", "known_error": "In our tests of this method on magnetic insulators in which HSE06 gave a value, most of them with a U, the electronic permittivity was typically 5% from the measured one (12 crystals, whose mean errors reached 10%), and the static one typically 7% (15, many measured at room temperature, whose mean errors reached 21%), but no tested crystal was made of layers or chains."}, "notes": ["Perturbation theory here doesn't take r²SCAN with spin, so the electronic permittivity is HSE06's, on the same structure.", "Harmonic stretches of bonds to H lie several per cent above the real ones.", "The indices and the reflectance, at normal incidence, hold well below the gap and above the vibrations, and the polarisability is by Clausius and Mossotti's relation. A single permittivity is a mean over directions, and the single index and the reflectance follow from the mean electronic permittivity. The principal indices are listed lowest first, and the birefringence is their spread.", "Tensors have x along a and y in the plane of a and b, and a Born tensor is that of the atom at its site's listed position, with a row for each direction of the field. An element's sites are numbered in the structure's order.", "The listed frequencies are harmonic, at Γ and transverse, with each degenerate set given once, and a negative one is imaginary. Stability away from Γ wasn't calculated.", "The values leave out spin–orbit coupling.", "The remaining notes are on the crystal's structure and ground state.", "A real form can lie above another if it is made at high pressure or temperature. DFT can also misrank two forms, as r²SCAN puts rutile above anatase, and hcp Co above bcc.", "A partly filled 5f shell has several states in r²SCAN, and a calculation can end in one that is up to 0.1 eV per atom above the lowest, with another gap and another ranking of the magnetic orders.", "The ground state's moments on uranium are the spins alone, without the orbital moments that spin–orbit coupling brings. The real moments on uranium, and their order, may be quite different, or they may vanish.", "r²SCAN puts the filled 5f levels of uranium too high and the empty ones too low, so the real gap may be much wider than r²SCAN's.", "r²SCAN+rVV10 can choose the wrong magnetic order, or give one to a crystal that really has none."], "caution": "Some of these results are doubtful; see the notes after them.", "values": {"static_permittivity": null, "electronic_permittivity": 3.21, "ionic_permittivity": null, "refractive_index": 1.79, "principal_refractive_indices": [1.774, 1.786, 1.815], "birefringence": 0.041, "reflectance_below_the_gap": 0.08, "electronic_polarisability_Å3_per_formula_unit": 18.0, "static_permittivity_tensor": null, "electronic_permittivity_tensor": [[3.19, 0, 0], [0, 3.3, 0], [0, 0, 3.15]], "born_charges_e": [{"site": "U", "mean": 3.78, "tensor": [[3.5, 0, 0], [0, 4.04, 0], [0, 0, 3.82]]}, {"site": "B1", "mean": 0.19, "tensor": [[0.22, 0, 0], [0, -0.05, -0.08], [0, 0.07, 0.4]]}, {"site": "B2", "mean": 0.46, "tensor": [[0.85, -0.2, 0], [-0.53, 0.4, 0], [0, 0, 0.14]]}, {"site": "H1", "mean": -0.2, "tensor": [[-0.09, 0, 0], [0, -0.09, -0.07], [0, -0.11, -0.43]]}, {"site": "H2", "mean": -0.28, "tensor": [[-0.06, 0, 0], [0, -0.13, 0.06], [0, -0.11, -0.65]]}, {"site": "H3", "mean": -0.4, "tensor": [[-0.82, -0.19, 0], [-0.56, -0.37, 0], [0, 0, -0.02]]}, {"site": "H4", "mean": -0.38, "tensor": [[-0.48, 0.39, 0], [0.39, -0.67, 0], [0, 0, 0]]}, {"site": "H5", "mean": -0.27, "tensor": [[-0.18, 0.1, -0.05], [0.09, -0.1, 0.08], [-0.14, 0.13, -0.53]]}, {"site": "H6", "mean": -0.37, "tensor": [[-0.5, -0.42, -0.18], [-0.44, -0.46, -0.18], [-0.02, 0.01, -0.14]]}], "infrared_active_frequencies_cm-1": [128, 154, 207, 211, 236, 252, 263, 389, 396, 398, 431, 477, 567, 594, 606, 621, 624, 676, 1054, 1064, 1070, 1078, 1110, 1127, 1136, 1172, 1184, 1189, 1215, 1228, 1233, 1235, 1314, 1318, 2262, 2270, 2280, 2291, 2293, 2303, 2314, 2344, 2347, 2376, 2386, 2417, 2636, 2643], "permittivity_that_each_adds": null, "other_optical_frequencies_cm-1": [-166, -157, 29, 42, 45, 133, 134, 151, 189, 215, 222, 229, 243, 255, 260, 265, 376, 381, 384, 395, 399, 469, 484, 566, 566, 566, 579, 598, 599, 599, 600, 624, 675, 1045, 1046, 1058, 1066, 1072, 1076, 1088, 1090, 1108, 1126, 1129, 1130, 1136, 1182, 1183, 1189, 1199, 1238, 1239, 1242, 1243, 1245, 1314, 1318, 2265, 2268, 2283, 2285, 2288, 2291, 2291, 2307, 2313, 2344, 2347, 2376, 2385, 2403, 2404, 2418, 2633, 2633], "highest_polar_longitudinal_frequency_cm-1": 2644}, "structure": {"cell": {"a": 7.883, "b": 7.794, "c": 11.596}, "sites": [["U", "4c", 0, 0.1954, 0.25], ["B", "8f", 0, 0.2648, 0.0392], ["B", "8g", 0.2135, 0.9046, 0.25], ["H", "8f", 0, 0.3014, 0.5606], ["H", "8f", 0, 0.3913, 0.104], ["H", "8g", 0.1375, 0.4531, 0.25], ["H", "8g", 0.2024, 0.7474, 0.25], ["H", "16h", 0.1266, 0.182, 0.0707], ["H", "16h", 0.1475, 0.0405, 0.662]], "relaxed_in": "r²SCAN+rVV10", "starting_structure": "a calculated one from the Materials Project"}, "ground_state": {"method": "r²SCAN+rVV10", "program": "dft", "energy_above_hull_meV_per_atom": 7, "magnetic_order": "ferromagnetic", "kind_of_order_is_decided_in_this_method": false}, "notes_on_the_results": {"notes": ["Light that passes straight through the layers has indices of 1.786 and 1.815, which differ by 0.029.", "The static permittivity is too unsure to count as a result. A vibration at Γ is imaginary, at 166i cm⁻¹, so in r²SCAN+rVV10 the crystal would distort, unless zero-point motion or heat holds it. The ions' response holds only at a minimum. Moving the atoms along the vibration at 166i cm⁻¹ would lower the space group to C222_1. As calculated, the static permittivity would be 5.12 along a, 5.47 along b and 4.14 along c, with a mean of 4.91.", "The lowest optical vibration's kinetic energy is 96% H, and the highest one's 91% H.", "By site, the lowest vibration's kinetic energy is 45% H5, 20% H2 and 16% H6.", "Where the gap without exact exchange is narrow or closed, as it is here, HSE06's electronic permittivity can be far off.", "The structure's symmetry forbids piezoelectricity.", "For comparison, the crystal was relaxed again and calculated wholly in PBEsol, with a U of 4 eV on uranium, without dispersion forces. Its volume there is 11.1% larger. Its gap on the k-mesh is then 2.82 eV. That gives a mean electronic permittivity of 3.14 and no firm static one, with the lowest vibration at 136i cm⁻¹. That relaxation, and any run in PBEsol with phonons or Berry phases, count in this record's times, but not in its values.", "The remaining notes are on the crystal's structure and ground state.", "The crystal lies 7 meV per atom above another structure of this formula, one from the Materials Project in space group P4_32_12.", "The magnetic order is undecided, since the lowest states are too close to rank with confidence."]}, "run_times": {"this_property": ["r²SCAN+rVV10 finite-difference Γ-point phonons with their ground state (42 atoms, 64 k-points, spin-polarised): 23 min on 16 vCPUs (AMD EPYC).", "r²SCAN+rVV10 single point with Berry-phase polarisation, 40 runs (42 atoms, 196 k-points, spin-polarised): 77 s to 3.1 min each on 16 vCPUs (AMD EPYC), summing to 94 min.", "HSE06 single point (42 atoms, 32 k-points, spin-polarised): 3.1 min on 16 vCPUs (AMD EPYC).", "HSE06 DFPT permittivity and Born charges with their ground state (42 atoms, 32 k-points, spin-polarised): 26 min on 32 vCPUs (AMD EPYC).", "PBEsol+U single point, 2 runs (42 atoms, 32 k-points, spin-polarised): 24 to 25 s each on 4 vCPUs (AMD EPYC).", "PBEsol+U search for the lowest filling of the orbitals (42 atoms, 8 k-points, spin-polarised, light settings): 38 s on 4 vCPUs (AMD EPYC).", "PBEsol+U relaxation, 3 runs (42 atoms, spin-polarised): from 24 s (32 k-points, 2 steps) to 3.1 min (32 k-points, 29 steps) on 16 vCPUs (AMD EPYC), summing to 4.0 min.", "PBEsol+U single point with band energies, 2 runs (42 atoms, 100 k-points, spin-polarised): 15 s (bands at 4 k-points) and 22 s (bands at 39 k-points) on 16 vCPUs (AMD EPYC).", "PBEsol+U DFPT Γ-point phonons, permittivity and Born charges with their ground state (42 atoms, 36 k-points, spin-polarised): 20 min on 16 vCPUs (AMD EPYC).", "Together these used 52 vCPU-hours."]}}